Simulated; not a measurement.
{"formula": "Mg2CdZnO4", "space_group": "I-42m", "property": "point defect", "of": {"defect": "In on Cd's site"}, "method": {"name": "HSE06 supercell at one k-point, with the atoms held where r²SCAN left them after a search in PBEsol, and corrected for its size", "program": "VASP 6.6.1, with our DFT code for the band gap and the permittivities, and pydefect 0.10.1 for the correction"}, "notes": ["Charges from +1 to −1 were calculated, in a supercell of 80 atoms whose images lie 10.4 Å apart. There, at one mean-value k-point, away from Γ, VASP relaxed nine defect structures with PBEsol, and then, with r²SCAN, the best at each charge that the defect held. A relaxation stops, often at its first step in the second functional, once it is predicted to gain under 4 meV more in the first or 8 meV in the second, and that gain is counted. One that runs out of steps may have up to 50 meV left. The size correction (after Kumagai and Oba) uses a static permittivity of 7.2 to 7.5 by axis.", "Only the nearest neighbours are listed, so longer bonds may be left out.", "The remaining notes are on the crystal's structure and ground state.", "The gap of an oxide of Zn, Cd, In or tetravalent Sn in r²SCAN is often half the real one."], "caution": "Some of these results are doubtful; see the notes after them.", "values": {"host_band_gap_eV": 2.99, "stable_charges": [1, 0], "further_charges_may_be_stable": true, "transition_levels": [{"charges": "+1/0", "above_valence_band_eV": 2.92, "below_conduction_band_eV": 0.07, "kind": "shallow donor"}]}, "structure": {"cell": {"a": 4.707, "c": 9.241}, "sites": [["Mg", "4d", 0, 0.5, 0.25], ["Cd", "2a", 0, 0, 0], ["Zn", "2b", 0, 0, 0.5], ["O", "8i", 0.2304, 0.2304, 0.3649]], "relaxed_in": "r²SCAN", "starting_structure": "a calculated one from the Alexandria database"}, "ground_state": {"method": "r²SCAN", "program": "our DFT code", "energy_above_hull_meV_per_atom": 99, "magnetic_order": "none"}, "notes_on_the_results": {"notes": ["VASP then ran HSE06 on two of the defect's structures and on the perfect cell, with the atoms held. Those are the states that were stable in r²SCAN or might become so, and the hybrid hasn't tested any other charge. The valence-band top is the perfect cell's highest level, moved by r²SCAN's step from its k-point to the true top, and the gap of 3.0 eV is HSE06's by our DFT code.", "As the Fermi level rises through the gap, the defect's charge goes from +1 to 0. (+1/0) is shallow: no deeper state of its electron was found, and a hydrogen-like model with a calculated band mass of 0.28 free-electron masses binds it by roughly 0.071 eV. No negative state was found to be stable in the gap.", "Counting from the valence-band top, the study from r²SCAN's energies, in the same gap, has (+1/0) shallow, about 0.071 eV from the conduction-band bottom by a hydrogen-like model.", "At a charge of +1, it has 4 O at 2.08 Å, where Cd had 4 O at 2.19 Å.", "In HSE06 some of the charge is in a band at a charge of 0, so that state is left out.", "At a charge of −1 the extra electrons spread widely from each of the search's usual starting structures that settled in PBEsol, whose conduction band lies too low. So three distorted starting structures were relaxed again at a k-point where that band lies 1.02 eV higher. None gave a settled structure with those electrons localised in the gap. A DX centre isn't ruled out.", "These further numbers aren't settled. A state at a charge of 0 isn't counted, since some of the charge is in a band. If it is counted, then by HSE06's own states, at +1 and 0, (+1/0) lies 0.22 eV inside the conduction band. The energy of so spread an electron depends on the cell. At its one k-point, the perfect crystal's lowest empty level lies 0.63 eV above the conduction-band bottom, and the electron gains up to 0.13 eV by exchange with itself.", "A shallow level's depth isn't the hybrid's own, since the model takes its mass and permittivity from the study in r²SCAN. HSE06 often makes so wide a gap too narrow, by a few tenths of an eV or, in the widest, by over 2 eV, so levels may lie further from one edge or both than is given, and one just inside the true gap may be missed."], "on_the_method": {"known_error": "Twenty donors' levels were 0.13 eV from measured ones on average, but the eight deeper than 0.1 eV were 0.3 off and the worst 1.2."}}, "run_times": {"this_property": ["Our DFT code, r²SCAN single point (8 atoms, 5×5×5 k-mesh): 4 s on 4 vCPUs (AMD EPYC 9R45).", "Our DFT code, HSE06 single point with band energies (8 atoms, 5×5×5 k-mesh, bands at 1 k-point): 26 s on 16 vCPUs (Intel Xeon).", "Our DFT code, r²SCAN single point with band energies (8 atoms, 6×6×6 k-mesh, bands at 4 k-points): 7 s on 4 vCPUs (Intel Xeon).", "Our DFT code, r²SCAN DFPT Γ-point phonons, permittivity and Born charges with their ground state (8 atoms, 128 k-points, further k-points of its own for the field's response): 39 s on 4 vCPUs (AMD EPYC).", "pydefect, finite-size charge corrections, 9 runs: 2 to 3 s each on 4 vCPUs (AMD EPYC), summing to 25 s.", "Its runs, timed or not, include those on the perfect crystal, and the semilocal search for the defect's structures."]}}